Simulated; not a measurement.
{"formula": "K2PbO3", "space_group": "Cmc2_1", "property": "Bader charges", "method": {"name": "r²SCAN, with Bader's analysis of the density", "program": "our DFT code", "known_error": "In our tests on over 100 crystals, our DFT code's and VASP's mean charges of an element differed by 0.01 e in the median, and by about 0.3 e at most, in perchlorates, where our DFT code's match a calculation with all the electrons."}, "notes": ["A Bader charge is not an oxidation state: in a salt it's usually smaller, and in an alloy it also counts how the atoms share the space.", "Our own script averages the atoms' charges, and gives any maximum of the density on a bond between two like atoms of a non-metal or metalloid to those atoms.", "The values leave out spin–orbit coupling.", "The remaining notes are on the crystal's structure and ground state.", "A real form can lie above another if it is made at high pressure or temperature. DFT can also misrank two forms, as r²SCAN puts rutile above anatase, and hcp Co above bcc.", "The gap in r²SCAN is typically 20 to 30% too narrow, by our tests."], "structure": {"cell": {"a": 10.632, "b": 6.966, "c": 6.007}, "sites": [["K", "8b", 0.1627, 0.1381, 0], ["Pb", "4a", 0, 0.4007, 0.4679], ["O", "4a", 0, 0.1251, 0.3581], ["O", "8b", 0.1332, 0.4656, 0.733]], "relaxed_in": "r²SCAN", "starting_structure": "a calculated one from the Materials Project"}, "values": {"mean_charges_e": {"K": 0.84, "Pb": 1.91, "O": -1.2}, "mean_basin_volumes_Å3": {"K": 20.2, "Pb": 17.3, "O": 17.8}}, "ground_state": {"method": "r²SCAN", "program": "our DFT code", "energy_above_hull_meV_per_atom": 29, "magnetic_order": "none"}, "notes_on_the_results": {"notes": ["The remaining notes are on the crystal's structure and ground state.", "The crystal lies 29 meV per atom above another structure of this formula, a measured one (COD 1527292) in space group P6_3/mcm."]}, "run_times": {"this_property": ["Our DFT code, r²SCAN single point with Bader charges (12 atoms, 180 k-points): 25 s on 4 vCPUs (AMD EPYC)."]}}